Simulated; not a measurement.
{"formula": "Cs3BiF7", "space_group": "Cm", "property": "refractive index and optical absorption", "method": {"name": "r²SCAN by independent particles, moved to HSE06's gap, without excitons, local fields, phonons or spin–orbit coupling", "program": "dft", "known_error": "We have no test on magnets, and in our tests on 54 other crystals with direct gaps over 1.2 eV, it missed the refractive index measured below the gap by 3% on average."}, "notes": ["The onsets share the error of HSE06's gap. We have no test on such magnets, and in our tests on 44 magnetic insulators of 3d metals HSE06 missed the measured gap by 0.7 eV on average.", "The remaining notes are on the crystal's structure and ground state.", "r²SCAN can choose the wrong magnetic order, or give one to a crystal that really has none."], "caution": "Some of these results are doubtful; see the notes after them.", "structure": {"cell": {"a": 9.864, "b": 9.193, "c": 7.371, "beta": 130.12}, "sites": [["Cs", "2a", 0, 0, 0], ["Cs", "4b", 0.0119, 0.2637, 0.5594], ["Bi", "2a", 0.5486, 0, 0.1063], ["F", "2a", 0.3721, 0, 0.1883], ["F", "2a", 0.7052, 0, 0.9945], ["F", "2a", 0.8128, 0, 0.4815], ["F", "4b", 0.112, 0.2754, 0.2493], ["F", "4b", 0.3715, 0.1457, 0.8062]], "relaxed_in": "r²SCAN", "starting_structure": "a calculated one from the Alexandria database"}, "values": {"refractive_index_at_long_wavelengths": 1.6, "electronic_permittivity": 2.55, "refractive_index_at_589_nm": 1.57, "refractive_index_at_589_nm_by_polarisation": {"nearly perpendicular to the ab plane": 1.55, "at 6° from a": 1.58, "along b": 1.58}, "birefringence_at_long_wavelengths": 0.057, "birefringence_at_589_nm": 0.032, "abbe_number": null, "onset_of_direct_absorption_at_1_per_μm_eV": 1.48, "onset_above_band_gap_eV": 0.1, "onset_of_direct_absorption_at_10_per_μm_eV": 1.49, "direct_absorption_at_589_nm_per_μm": 0, "efficiency_of_an_ideal_solar_cell_0.5_μm_thick_by_direct_absorption_percent": 3.6}, "ground_state": {"method": "r²SCAN", "program": "dft", "energy_above_hull_meV_per_atom": 42, "magnetic_order": "antiferromagnetic"}, "notes_on_the_results": {"notes": ["Every transition is moved up by 0.86 eV, which makes the least direct gap 1.48 eV, as in HSE06. The band gap in HSE06 is 1.38 eV, and without phonons nothing is absorbed between the two.", "The transition across r²SCAN's least direct gap is weak: its Kane energy 2|p|²/m is 0.05 eV, as a mean over polarisations. No transition at that point up to 3.0 eV higher has a mean Kane energy of 1 eV.", "Up to 8 eV, the mean ε₂, smoothed by 0.1 eV, has 5 peaks, of which the lowest in energy and the most prominent are 0.83 at 1.5 eV, 0.67 at 3.4 eV, 0.69 at 4.4 eV and 3.6 at 5.8 eV.", "The mean index rises by 0.0641 from 656 to 486 nm, for an Abbe number of 8.9, which doesn't count, since the crystal absorbs at or near those wavelengths.", "The mean indices, the absorption, its onsets and the efficiency are from n and k averaged over the three principal polarisations, whose permittivities are the eigenvalues of the complex tensor. The electronic permittivity is the mean of those eigenvalues in the static limit, and so needn't be the mean index squared.", "Sunlight (AM1.5G) offers 33.7 mA/cm² above the band gap of 1.38 eV, of which a film 500 nm thick on a mirror, with no reflection at its front, absorbs 3.9 by direct transitions. With only the radiative loss of a perfect absorber with that gap, a film's efficiency would be 3.6%. That is as uncertain as the absorption near the edge.", "At photon energies where a polarisation has a negative ε₁ and an ε₂ under 0.05, it reflects light and hardly absorbs it, so its k counts as zero in the absorption, the onsets and the efficiency.", "The shift exceeds the gap that it corrects, so the strength of the absorption near the edge is uncertain. Where that absorption is strong, the index is uncertain too, even at long wavelengths. In a magnet one shift for all transitions is crude, and those within an ion's own shell, which colour many such crystals, are missing. If p, d or f levels of Bi form a band edge, spin–orbit coupling mixes them, which can brighten a weak or forbidden transition, though not one that parity forbids.", "The remaining notes are on the crystal's structure and ground state.", "Each spin is spread over several atoms or lies between them. The spin density's absolute value adds up to 1.11 μB per formula unit, and the moments within atomic spheres, without their signs, to 0.88. The state that counts as parallel spins has a net moment of 1.00 μB per formula unit.", "Where a spin is spread over several atoms, as here, the gap in r²SCAN was typically about half of HSE06's in our tests.", "By the formula's charges, its Bi has a partly filled s shell, so in the real crystal those ions may split into two valences, and have no moments. In our tests the lowest forms of BaBiO₃, SrBiO₃ and BiO₂ had two Bi sites and no moments.", "Another opposed order of its spins, which wasn't relaxed, may lie as low, and would have somewhat different moments and bands."]}, "run_times": {"this_property": ["HSE06 single point with band energies (22 atoms, 16 k-points, bands at 4 k-points, spin-polarised): 6.2 min on 16 vCPUs (Intel Xeon).", "r²SCAN single point with independent-particle optics, 2 runs (22 atoms, 96 k-points, spin-polarised): 2.9 min (1 k-point for the optics, 33 empty bands) and 86 min (95 empty bands, k·p interpolation between the k-points) on 4 vCPUs (Intel Xeon).", "Together these used 7.6 vCPU-hours."]}}